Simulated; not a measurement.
{"formula": "Ag3PO4", "space_group": "P-43n", "property": "relaxed structure and ground state", "method": {"name": "PBE", "program": "VASP 6.6.1", "in_general": "The crystal is relaxed with density functional theory in VASP, a plane-wave PAW code, using PBE, a GGA functional, with spin. DFT starts from a learned potential's guess (PET-MAD or PET-OMat) where that lies near the starting structure, and from the starting structure too where the guess goes far. A few collinear magnetic orders are tried wherever a moment survives, and the relaxation keeps the starting symmetry unless such an order lowers it. All this is at 0 K, for perfectly ordered crystals, without zero-point energy, spin–orbit coupling, a Hubbard U or long-range dispersion forces. VASP gives the energies, forces and stresses, and our own optimiser moves the atoms and the cell, with the stress corrected for the finite cutoff."}, "structure": {"cell": {"a": 6.106}, "sites": [["Ag", "6c", 0.25, 0.5, 0], ["P", "2a", 0, 0, 0], ["O", "8e", 0.1482, 0.1482, 0.1482]], "relaxed_in": "PBE", "starting_structure": "a measured one from the Crystallography Open Database", "before_relaxation": {"space_group": "P-43n", "cell": {"a": 6.026}, "sites": [["Ag", "6c", 0.25, 0.5, 0], ["P", "2a", 0, 0, 0], ["O", "8e", 0.1486, 0.1486, 0.1486]]}}, "values": {"volume_Å3_per_atom": 14.23, "density_g_per_cm3": 6.11, "formation_energy_eV_per_atom": -1.045, "band_gap_eV": 0.16, "least_direct_gap_eV": 0.28, "magnetic_order": "none"}, "measured": ["Measured at an unlisted temperature: a = 6.026 Å (Masse et al., Zeitschrift für Kristallographie 144, 76, 1976; COD 1007043). The relaxed volume is 4.0% larger. In the measured cell, the relaxed fractional coordinates put every atom within 0.01 Å of its measured place."], "notes_on_the_results": {"notes": ["Relaxed Ag₃PO₄: space group P-43n, 16 atoms in the primitive cell, 14.23 Å³ per atom, 6.11 g/cm³", "Neighbours: Ag has 4 O at 2.41 Å and 2 Ag at 3.05 Å [AgO₄, with angles of 94 and 150°]. P has 4 O at 1.57 Å. O has 1 P at 1.57 Å and 3 Ag at 2.41 Å.", "Formation energy: −1.045 eV per atom, from fcc Ag (space group Fm-3m), black P (space group Cmce; measured enthalpies start from red P or else from white P, which lies higher) and O₂ molecules.", "Magnetism: no moments. No lower state came from starting with parallel or opposed spins.", "Band gap (PBE): 0.16 eV, indirect, from M to Γ. The least direct gap is 0.28 eV, at Γ."]}, "run_times": {"this_calculation": ["VASP, PBE single point, 5 runs (16 atoms): from 20 s (3×3×3 k-mesh, spin-polarised, light settings) to 55 s (54 k-points, spin-polarised, light settings) on 32 vCPUs, summing to 3.6 min.", "The learned potential PET-OMat, finite-difference Hessian to precondition DFT's relaxation (16 atoms): 10 s on 4 vCPUs (AMD EPYC).", "VASP, PBE relaxation (16 atoms, 54 k-points, 3 steps): 97 s on 32 vCPUs (AMD EPYC).", "VASP, PBE single point with band energies (16 atoms, 5×5×5 k-mesh, bands at 42 k-points): 54 s on 32 vCPUs (AMD EPYC).", "Together these used 3.3 vCPU-hours."]}}